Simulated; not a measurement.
{"formula": "Ca4MnO5", "space_group": "I4/m", "property": "orbital make-up of the electronic states", "method": {"name": "r²SCAN+U (U = 1.7 eV on Mn), with Löwdin's projections of the states", "program": "our DFT code", "known_error": "In our tests on eleven compounds of Cr to Ni, VASP's U, which acts on other orbitals than our DFT code's, gave the d states 1 to 9 points more of the valence edge, in one made the lowest empty state another band's, and moved the d states' centre up by up to 0.4 eV and the anion's p down by up to 0.6 in the five where those were compared, while another choice of orbitals often changes a share by 10 to 60% of itself."}, "notes": ["Our DFT code projects the states on free atoms' orbitals, made orthogonal by Löwdin's method, and our own script averages over energy, so counts and shares are approximate.", "A shell's centre is the mean energy of the middle 80% of its filled states, over all its element's atoms, and its marks are the means around their 10% and 90% points. Its count includes its share of the bonds, so a formally empty shell has one too.", "What a shell has below the lowest energy that is counted, as in the 2s bands of N, O and F, is left out, so its count can be short.", "Energies are from the valence-band top, and states are counted down to −12 eV. A shell may have gaps between its marks, so its centre is a mean and needn't be a level. Weight in a distant band can pull a mark far out, and the centre too.", "The U lowers the filled states of the shell that it acts on and raises the empty ones, so these figures depend on its size.", "The shares of the highest filled and the lowest empty state are means over any states that are degenerate with them. Those within 0.3 eV can differ, since a flatter band nearby can outweigh that state.", "The rest of the states lies in shells that aren't named, such as most elements' outer s, or in no orbital, as between the atoms. Most metals' empty p shells aren't projected on, so their neighbours' counts and shares take in part of that weight.", "The empty d shell of Ca is projected on for the shares, and not for the counts.", "The d shell of Ca is wide enough to take in part of the neighbours' states, so its weight in the filled states can be too high.", "The remaining notes are on the crystal's structure and ground state.", "In our tests on oxides of divalent Mn or Ni, the gap in r²SCAN with a U was mostly too narrow, by up to 1.8 eV.", "r²SCAN+U can choose the wrong magnetic order, or give one to a crystal that really has none."], "values": {"filled_shells": {"Mn 3d": {"electrons_per_atom": 5.2, "centre_eV": -2.58, "lower_mark_eV": -3.8, "upper_mark_eV": -0.3}, "O 2p": {"electrons_per_atom": 5.4, "centre_eV": -2.24, "lower_mark_eV": -3.5, "upper_mark_eV": -1.2}}, "shares_within_0.3_eV_of_the_valence_band_top_percent": {"O 2p": 53, "Mn 3d": 40, "Ca 3d": 3, "the rest": 4}, "shares_within_0.3_eV_of_the_conduction_band_bottom_percent": {"Ca 3d": 73, "Mn 3d": 23, "O 2p": 2, "the rest": 2}, "shares_of_the_highest_filled_state_percent": {"O 2p": 54, "Mn 3d": 39, "Ca 3d": 3, "the rest": 3}, "shares_of_the_lowest_empty_state_percent": {"Ca 3d": 76, "Mn 3d": 21, "O 2p": 1, "the rest": 2}}, "structure": {"cell": {"a": 7.456, "c": 4.746}, "sites": [["Ca", "8h", 0.2027, 0.3994, 0], ["Mn", "2a", 0, 0, 0], ["O", "2b", 0, 0, 0.5], ["O", "8h", 0.0959, 0.7076, 0]], "relaxed_in": "r²SCAN+U (U = 1.7 eV on Mn)", "starting_structure": "a calculated one from the Alexandria database"}, "ground_state": {"method": "r²SCAN+U", "program": "our DFT code", "energy_above_hull_meV_per_atom": 16, "magnetic_order": "antiferromagnetic"}, "run_times": {"this_property": ["Our DFT code, r²SCAN+U single point with density of states, 2 runs (40 atoms, 4×4×4 k-mesh, 8×8×8 k-mesh for the density of states, spin-polarised): 99 s to 2.1 min each on 16 vCPUs (AMD EPYC).", "Of these, the runs added for the analysis of the shells (methods run: r²SCAN+U) used 26 vCPU-minutes.", "Of these, the runs added for the analysis of the band edges (methods run: r²SCAN+U) used 34 vCPU-minutes.", "A calculation may also rest on runs that weren't added for it."]}}